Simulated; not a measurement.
{"formula": "LaZnAsO", "space_group": "P4/nmm", "property": "point defect", "of": {"defect": "O vacancy"}, "method": {"name": "DD-RSH-CAM supercell at one k-point, with the atoms held where r²SCAN left them after a search in PBEsol, and corrected for its size", "program": "VASP 6.6.1, with our DFT code for the band gap and the permittivities, and pydefect 0.10.1 for the correction", "known_error": "Seven anion vacancies' levels were 0.2 eV from measured ones on average."}, "notes": ["Charges from +2 to 0 were calculated, in a supercell of 64 atoms whose images lie 11.6 Å apart. There, at one mean-value k-point, away from Γ, VASP relaxed five defect structures with PBEsol, and then, with r²SCAN, the best at each charge that the defect held. A relaxation stops, often at its first step in the second functional, once it is predicted to gain under 4 meV more in the first or 8 meV in the second, and that gain is counted. One that runs out of steps may have up to 50 meV left. The size correction (after Kumagai and Oba) uses a static permittivity of 20 to 26 by axis.", "In our tests on nine oxides of Zn, Cd or main-group metals, DD-RSH-CAM's gap was always wider than the measured one, by 0.7 eV on average. So this gap may be too wide, and levels may lie nearer one edge or both than is given."], "caution": "Some of these results are doubtful; see the notes after them.", "structure": {"origin_choice": 2, "cell": {"a": 4.09, "c": 9.109}, "sites": [["La", "2c", 0.25, 0.25, 0.3662], ["Zn", "2a", 0.75, 0.25, 0], ["As", "2c", 0.25, 0.25, 0.8314], ["O", "2b", 0.75, 0.25, 0.5]], "relaxed_in": "r²SCAN", "starting_structure": "a calculated one from the Materials Project"}, "values": {"host_band_gap_eV": 1.57, "stable_charges": [2, 1, 0], "further_charges_may_be_stable": true, "transition_levels": [{"charges": "+2/+1", "above_valence_band_eV": 0.59, "below_conduction_band_eV": 0.98}, {"charges": "+1/0", "above_valence_band_eV": null, "below_conduction_band_eV": null}]}, "ground_state": {"method": "r²SCAN", "program": "our DFT code", "energy_above_hull_meV_per_atom": 0, "magnetic_order": "none"}, "notes_on_the_results": {"notes": ["VASP then ran DD-RSH-CAM on three of the defect's structures and on the perfect cell, with the atoms held. Those are the states that were stable in r²SCAN or might become so, and the hybrid hasn't tested any other charge. The valence-band top is the perfect cell's highest level, moved by r²SCAN's step from its k-point to the true top, and the gap of 1.6 eV is DD-RSH-CAM's by our DFT code. DD-RSH-CAM's share of exact exchange falls from 100% at short range to 11% at long range, which is the inverse of the crystal's electronic permittivity, and is half way between at 0.4 Å.", "A carrier is widely spread in the hybrid. In so small a cell its exchange with itself and the size correction then make its level too deep, so that isn't settled.", "As the Fermi level rises through the gap, the defect's charge goes from +2 to +1, then 0. (+2/+1) lies 0.59 eV above the valence-band top and 0.98 eV below the conduction-band bottom. (+1/0) isn't settled, and came out 1.50 eV above the valence-band top and 0.07 eV below the conduction-band bottom. No negative state was found to be stable in the gap.", "Counting from the valence-band top, the study from r²SCAN's energies, in HSE06's gap of 1.3 eV, has (+2/+1) at 0.53 eV; (+1/0) not settled. That puts (+2/+1) 0.78 eV below HSE06's conduction-band bottom.", "At a charge of +2, its 4 nearest La (at first 2.38 Å away) move about 0.25 Å outwards, and its 4 nearest O (at first 2.89 Å away) move about 0.15 Å inwards. At a charge of +1, with one unpaired electron and 84% of the atoms' spin on four La, its 4 nearest La (at first 2.38 Å away) move about 0.15 Å outwards, and its 4 nearest O (at first 2.89 Å away) move about 0.1 Å inwards. At a charge of 0, its 4 nearest La (at first 2.38 Å away) move about 0.1 Å outwards, and its 4 nearest O (at first 2.89 Å away) move about 0.05 Å inwards.", "At a charge of 0 a carrier has a wide orbital, which in so small a cell gains up to 0.19 eV too much by exchange with itself, so it may be bound that much less.", "No run was made at a negative charge, since the search stops where PBEsol shows no level of the defect's own for more electrons, so such a state isn't ruled out.", "The remaining notes are on the crystal's structure and ground state.", "At its size, the gap in r²SCAN is typically 20 to 40% too narrow, by our tests, and can be under half the real one."]}, "run_times": {"this_property": ["Our DFT code, r²SCAN DFPT permittivity and Born charges with their ground state (8 atoms, 144 k-points, 1,152-point k-mesh for the density and further k-points of its own for the field's response): 2.0 min on 4 vCPUs (Intel Xeon 6975P-C).", "Our DFT code, RPA@r²SCAN dielectric matrix at one q-point with its ground state (8 atoms, 4 k-points, 636 empty bands, 150 eV screening cutoff): 12 s on 16 vCPUs (AMD EPYC).", "Our DFT code, DD-RSH-CAM single point (8 atoms, 147 k-points): 44 s on 16 vCPUs (AMD EPYC).", "Our DFT code, DD-RSH-CAM's screened stand-in single point with band energies (8 atoms, 147 k-points, bands at 3 k-points): 1.8 min on 16 vCPUs (AMD EPYC).", "Our DFT code, r²SCAN single point (8 atoms, 64 k-points): 7 s on 4 vCPUs (AMD EPYC).", "Our DFT code, HSE06 single point with band energies (8 atoms, 147 k-points, bands at 3 k-points): 74 s on 16 vCPUs (AMD EPYC).", "Our DFT code, r²SCAN single point with band energies (8 atoms, 128 k-points, bands at 4 k-points): 8 s on 4 vCPUs (AMD EPYC).", "Our DFT code, r²SCAN DFPT Γ-point phonons, permittivity and Born charges with their ground state (8 atoms, 144 k-points, 1,152-point k-mesh for the density and further k-points of its own for the field's response): 57 s on 16 vCPUs (AMD EPYC).", "pydefect, finite-size charge corrections, 7 runs: 2 to 3 s each on 4 vCPUs (AMD EPYC), summing to 17 s.", "Its runs, timed or not, include those on the perfect crystal, and the semilocal search for the defect's structures."]}}